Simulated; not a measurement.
{"formula": "Ca2Fe9O13", "space_group": "C2/m", "property": "surface energy and work function", "of": {"face": "(0 0 1)", "terminations": ["half a plane of CaO, with O at 1.44 Å beneath it as cut", "half a plane of CaO, with O at 1.51 Å beneath it as cut"]}, "method": {"name": "r²SCAN on a slab", "program": "dft", "known_error": "In our r²SCAN tests on four faces of Fe and Ni, work functions were 0.25 to 1.0 eV too low, and Fe's mean surface energy matched measurement; other magnets' are untested."}, "notes": ["The slab was started in the crystal's magnetic order, and no other was tried at the face.", "The surface stress is rough: in our test on one face of a metal, it went from 0.8 to 1.9 N/m with the mesh and the thickness.", "The moments are sizes, for each element's outermost atoms, however deep those lie. Each is within a sphere whose radius is about 0.4 of its atom's shortest bond, so a change in that bond at the face changes the value by that alone.", "The cut leaves half of one plane on each side, and a face that ends in a whole plane can have very different values.", "The cut breaks 19.9 Ca–O (2.35 to 2.95 Å) and 6.6 Fe–O (1.88 to 1.90 Å) bonds per nm², for the two new faces together.", "The slab's two sides differ, so its energy and stress are their means, and any pair of numbers is in the order of the terminations.", "The slab's atoms weren't shaken in DFT, so any distortion that orders the orbitals at the face may have been missed. In our tests with a U on six faces whose ions have a choice of orbitals, shaking lowered two surface energies, by 12 and 23%.", "The slab is bare and stoichiometric. A learned potential (PET-OMat) chose its cut and starting positions, from which r²SCAN relaxed it, with its middle held. A reconstruction may have been missed, and no other thickness was tried.", "The remaining notes are on the crystal's structure and ground state.", "Without a U, r²SCAN can turn an insulating oxide or halide with moments into a metal.", "r²SCAN can give a metal moments that are too large, or that the real one lacks, and can choose the wrong order.", "r²SCAN puts the magnetic metals Cr, Fe and Co too low in energy beside many of their compounds, so this crystal's energy above the hull may be too high."], "caution": "Some of these results are doubtful; see the notes after them.", "structure": {"cell": {"a": 10.167, "b": 2.963, "c": 16.841, "beta": 99.21}, "sites": [["Ca", "4i", 0.2819, 0, 0.2708], ["Fe", "2a", 0, 0, 0], ["Fe", "4i", 0.1476, 0, 0.5407], ["Fe", "4i", 0.2536, 0, 0.919], ["Fe", "4i", 0.4403, 0, 0.625], ["Fe", "4i", 0.4955, 0, 0.831], ["O", "2d", 0, 0.5, 0.5], ["O", "4i", 0.0849, 0, 0.6424], ["O", "4i", 0.1086, 0, 0.1127], ["O", "4i", 0.1333, 0, 0.8195], ["O", "4i", 0.1988, 0, 0.4278], ["O", "4i", 0.3681, 0, 0.0313], ["O", "4i", 0.39, 0, 0.7286]], "relaxed_in": "r²SCAN", "starting_structure": "a calculated one from the Materials Project", "slab": {"atoms": 96, "thickness_A": 33.2, "surface_cell": {"a": 2.96, "b": 10.17, "gamma": 90.0}}}, "values": {"mean_surface_energy_J_per_m2": 1.56, "work_function_eV": [2.95, 2.95], "mean_tensile_surface_stress_averaged_over_directions_N_per_m": -1.5, "outer_atoms_move_out_from_slab_middle_A": [{"Ca": -0.3, "O": -0.01}, {"Ca": -0.38, "O": -0.04}], "moment_within_spheres_of_topmost_atoms_μB": [{"Fe": 3.48}, {"Fe": 3.44}], "their_moment_within_spheres_in_the_crystal_μB": [{"Fe": 3.51}, {"Fe": 3.44}]}, "ground_state": {"method": "r²SCAN", "program": "dft", "energy_above_hull_meV_per_atom": 52, "magnetic_order": "antiferromagnetic"}, "notes_on_the_results": {"notes": ["Those differ slightly, which adds to the error of any difference between the runs, and can by itself fail a check.", "The final run leaves forces of up to 0.43 eV/Å, so the slab isn't fully relaxed.", "In r²SCAN+U (U = 2.5 eV on Fe) the crystal is a metal. Here it's relaxed and cut without the U, which our slabs keep only for closed shells, or for magnets with a clear gap. The slab's d or f electrons may still have settled in other orbitals than the crystal's, which isn't checked directly.", "Another cut of this face gives 1.45 J/m², as the mean of its two sides.", "Another cut of this face gives 1.34 J/m²."]}, "run_times": {"this_property": ["The learned potential PET-OMat, first guess at the structure, which DFT may not use (48 atoms): 13 s on 4 vCPUs (AMD EPYC).", "The learned potential PET-OMat, screening and relaxations of candidate slabs (at most 96 atoms, 1 face): 3.1 min on 16 vCPUs (AMD EPYC).", "r²SCAN relaxation in a fixed cell, 2 runs (spin-polarised, cell with vacuum): 5.9 min (48 atoms, 91 k-points, 7 steps) and 19 min (96 atoms, 49 k-points, 9 steps) on 16 vCPUs (AMD EPYC).", "r²SCAN single point, 5 runs (spin-polarised): from 3.8 min (48 atoms, 418 k-points) to 17 min (96 atoms, 114 k-points, cell with vacuum) on 16 vCPUs (AMD EPYC), summing to 42 min.", "r²SCAN single point (96 atoms, 110 k-points, spin-polarised, cell with vacuum): 15 min on 32 vCPUs (Intel Xeon).", "r²SCAN relaxation in a fixed cell (96 atoms, 52 k-points, spin-polarised, cell with vacuum, 15 steps): 4.2 h on 32 vCPUs (AMD EPYC).", "Together these used 161 vCPU-hours.", "These runs were for 3 cuts of its faces together."]}}